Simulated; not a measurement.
{"formula": "Sb2OF8", "space_group": "C2/m", "property": "band gap", "method": {"name": "HSE06, without phonons or spin–orbit coupling, but for the values that name the coupling", "program": "dft", "known_error": "In our tests on crystals other than halides to which it gave 4 to 6 eV, HSE06 missed 14 measured band gaps by 0.4 eV on average, nearly always too narrow, and 28 edges of absorption by as much, either way."}, "notes": ["The change that spin–orbit coupling makes to the gap is from HSE06 made self-consistent with it.", "Coordinates of k are in the reciprocal axes of the conventional cell."], "values": {"band_gap_eV": 4.3, "gap_type": "direct", "valence_top_at": "Γ", "conduction_bottom_at": "Γ", "least_direct_gap_eV": 4.3, "band_gap_with_spin_orbit_eV": 4.31, "least_direct_gap_with_spin_orbit_eV": 4.31}, "structure": {"cell": {"a": 10.249, "b": 6.409, "c": 5.73, "beta": 112.86}, "sites": [["Sb", "4i", 0.1839, 0, 0.0019], ["O", "2a", 0, 0, 0], ["F", "4i", 0.1328, 0, 0.6555], ["F", "4i", 0.282, 0, 0.3493], ["F", "8j", 0.1462, 0.3149, 0.998]], "relaxed_in": "r²SCAN+rVV10", "starting_structure": "a calculated one from the Alexandria database"}, "ground_state": {"method": "r²SCAN+rVV10", "program": "dft", "energy_above_hull_meV_per_atom": 77, "band_gap_eV": 3.09, "band_gap_with_spin_orbit_eV": 3.09, "magnetic_order": "none"}, "notes_on_the_results": {"notes": ["The valence bands are as high at the zone-boundary point k = (0, 0, 0.5), to within 0.01 eV.", "The remaining notes are on the crystal's structure and ground state.", "Another structure of this formula, one from the Materials Project in space group P2/c, whose strongest bonds, judged by their lengths, form chains, lies 18 meV per atom below the crystal."]}, "run_times": {"this_property": ["HSE06 single point with band energies, 2 runs (11 atoms): 8 s (30 k-points, bands at 5 k-points) and 9 s (3×3×3 k-mesh, bands at 1 k-point) on 16 vCPUs (AMD EPYC).", "HSE06+SOC single point with band energies (11 atoms, 3×3×3 k-mesh, bands at 1 k-point): 36 s on 16 vCPUs (AMD EPYC).", "Together these used 14 vCPU-minutes."]}}